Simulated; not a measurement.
{"formula": "MgMn3TiO8", "space_group": "C2/m", "property": "refractive index and optical absorption", "method": {"name": "r²SCAN+U by independent particles, moved to HSE06's gap, without excitons, local fields, phonons or spin–orbit coupling", "program": "dft", "known_error": "We have no test on magnets, and in our tests on 54 other crystals with direct gaps over 1.2 eV, it missed the refractive index measured below the gap by 3% on average."}, "notes": ["In a magnet one shift for all transitions is crude, and those within an ion's own shell, which colour many such crystals, are missing.", "The onsets share the error of HSE06's gap. In our tests on 44 magnetic insulators of 3d metals, HSE06 missed the measured gap, mostly an edge of absorption, by 0.7 eV on average, and was usually too wide.", "The remaining notes are on the crystal's structure and ground state.", "In our tests on oxides of divalent Mn or Ni, the gap in r²SCAN with a U was mostly too narrow, by up to 1.8 eV.", "r²SCAN+U can choose the wrong magnetic order, or give one to a crystal that really has none."], "caution": "The crystal's structure or ground state is in some doubt; see the notes after the results.", "structure": {"cell": {"a": 10.163, "b": 5.827, "c": 6.212, "beta": 124.22}, "sites": [["Mg", "2a", 0, 0, 0], ["Mn", "2d", 0, 0.5, 0.5], ["Mn", "4e", 0.25, 0.25, 0], ["Ti", "2b", 0, 0.5, 0], ["O", "4i", 0.2457, 0, 0.1953], ["O", "4i", 0.2637, 0, 0.8089], ["O", "8j", 0.0238, 0.2635, 0.8022]], "relaxed_in": "r²SCAN+U (U = 1.7 eV on Mn and 1.4 eV on Ti)", "starting_structure": "a calculated one from the Materials Project"}, "values": {"refractive_index_at_long_wavelengths": 2.16, "electronic_permittivity": 4.68, "refractive_index_at_589_nm": 2.27, "refractive_index_at_589_nm_by_polarisation": {"perpendicular to the ab plane": 2.09, "along a": 2.33, "along b": 2.38}, "birefringence_at_long_wavelengths": 0.243, "birefringence_at_589_nm": 0.286, "abbe_number": null, "onset_of_direct_absorption_at_1_per_μm_eV": 2.96, "onset_above_band_gap_eV": 0.58, "onset_of_direct_absorption_at_10_per_μm_eV": 3.9, "direct_absorption_at_589_nm_per_μm": 0, "efficiency_of_an_ideal_solar_cell_0.5_μm_thick_by_direct_absorption_percent": 5.6}, "ground_state": {"method": "r²SCAN+U", "program": "dft", "energy_above_hull_meV_per_atom": 102, "magnetic_order": "antiferromagnetic"}, "notes_on_the_results": {"notes": ["Every transition is moved up by 1.04 eV, which makes the least direct gap 2.41 eV, as in HSE06. The band gap in HSE06 is 2.38 eV, and without phonons nothing is absorbed between the two.", "The transition across r²SCAN+U's least direct gap is forbidden or nearly so: its Kane energy 2|p|²/m is under 0.01 eV. The first transition at that point whose mean Kane energy is 1 eV or more lies 2.11 eV higher.", "Direct absorption that is under 1 per μm, but can still matter in a thick piece, begins at the least direct gap of 2.41 eV.", "The polarisations' onsets lie close together: their spread, from where one reaches 1 per μm to where all do, is 0.03 eV.", "Up to 9 eV, the mean ε₂, smoothed by 0.1 eV, has peaks of 6.0 at 4.5 eV, 5.0 at 5.5 eV, 5.1 at 6.2 eV and 5.5 at 8.4 eV.", "The mean index rises by 0.0957 from 656 to 486 nm, for an Abbe number of 13.3, which doesn't count, since the crystal absorbs at or near those wavelengths.", "Sunlight (AM1.5G) offers 7.8 mA/cm² above the band gap of 2.38 eV, of which a film 500 nm thick on a mirror, with no reflection at its front, absorbs 3.0. With only the radiative loss of a perfect absorber with that gap, a film's efficiency would be 5.6%.", "The remaining notes are on the crystal's structure and ground state.", "Another structure of this formula, one from the Materials Project in space group Cm, lies 10 meV per atom below the crystal.", "In rougher runs, whose k-points may differ, another magnetic order lies only 1.3 meV per Mn above the one that is given, and has a gap in r²SCAN+U that is about 0.3 eV narrower."]}, "run_times": {"this_property": ["HSE06 single point with band energies (26 atoms, 24 k-points, bands at 6 k-points, spin-polarised): 97 s on 16 vCPUs (Intel Xeon).", "r²SCAN+U single point with independent-particle optics (26 atoms, 144 k-points, 36-point k-mesh for the optics, 225 bands, k·p interpolation between the k-points, spin-polarised): 3.1 min on 16 vCPUs (Intel Xeon).", "r²SCAN+U single point with independent-particle optics (26 atoms, 144 k-points, 1 k-point for the optics, 73 empty bands, spin-polarised): 52 s on 16 vCPUs (AMD EPYC).", "Together these used 90 vCPU-minutes."]}}